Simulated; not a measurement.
{"formula": "Ga2O3", "space_group": "C2/m", "property": "pair of antisites", "of": {"defect": "Ga and O on each other's sites", "ends_as": "another defect, in which an exchanged atom lies far from the site that it was given", "charge": 0}, "method": {"name": "r²SCAN supercell, relaxed in a fixed cell", "program": "dft", "known_error": "It wasn't checked against measurement; in seven tests a larger cell changed it by up to 0.34 eV, and may change it by more where the two atoms aren't neighbours or leave their sites."}, "notes": ["Two nearby atoms of unlike elements, from among Ga and O, were exchanged in a supercell of 100 atoms that repeats every 10.6 Å, and all atoms were relaxed in the fixed cell.", "Only the neutral defect was calculated, though in a crystal with a gap a charged one may cost less.", "An element's sites are numbered in the order in which the structure lists them.", "The remaining notes are on the crystal's structure and ground state.", "The gap in r²SCAN is typically 20 to 30% too narrow, by our tests."], "caution": "Some of these results are doubtful; see the notes after them.", "structure": {"cell": {"a": 12.257, "b": 3.039, "c": 5.808, "beta": 103.8}, "sites": [["Ga", "4i", 0.0905, 0, 0.2948], ["Ga", "4i", 0.3413, 0, 0.1855], ["O", "4i", 0.1642, 0, 0.6091], ["O", "4i", 0.1733, 0, 0.0635], ["O", "4i", 0.4963, 0, 0.7562]], "relaxed_in": "r²SCAN", "starting_structure": "a measured one from the Crystallography Open Database"}, "values": {"energy_to_exchange_two_nearby_atoms_eV": 12.54}, "ground_state": {"method": "r²SCAN", "program": "dft", "energy_above_hull_meV_per_atom": 0, "magnetic_order": "none"}, "notes_on_the_results": {"notes": ["The cheapest pair that stays exchanged is Ga2–O1 (3.53 Å), whose exchange takes 12.54 eV.", "The exchanged O ends 1.4 Å and the exchanged Ga ends 1.2 Å from the site that it was given, so the energy is that of what the swap turns into, and not of a plain pair of antisites. The distances that shorten by 0.4 Å or more, to under 3.6 Å, are 1 Ga–Ga from 3.61 to 2.55 Å, 4 Ga–O from 3.17 to 2.07 Å, 1 Ga–O from 3.40 to 2.07 Å, 1 Ga–Ga from 3.65 to 2.72 Å, 2 Ga–Ga from 3.33 to 2.88 Å, 2 Ga–O from 3.42 to 2.27 Å and 16 more, which may include new bonds. Besides, 2 Ga and 1 O move by 1.2 to 1.4 Å.", "The crystal's gap in r²SCAN is 3.02 eV, and the swap leaves 8.0 electrons in it, about 0.7 eV above the valence band (from 0.5 to 1.0 eV in this cell). Further filled levels lie up to about 0.2 eV above the valence band.", "A learned potential (PET-OMat) gave DFT its first guess, and looked for other minima only for other pairs. Ga1–O3 (1.84 Å), Ga2–O1 (1.94 Å), Ga1–O2 (1.87 Å), Ga1–O1 (1.83 Å), Ga2–O3 (1.94 Å), Ga2–O2 (2.08 Å), Ga2–O2 (2.01 Å), Ga2–O2 (3.64 Å) and Ga1–O2 (3.40 Å) don't count, since on relaxing one of the two atoms goes back to its own site, or to another site of its element, or a like atom takes the site that it left. Ga1–O1 (3.29 Å), Ga1–O1 (3.55 Å), Ga1–O2 (3.57 Å), Ga1–O3 (3.42 Å), Ga1–O3 (3.51 Å), Ga2–O1 (3.65 Å), Ga2–O3 (3.40 Å), Ga2–O3 (3.48 Å) and Ga2–O3 (3.60 Å) don't count, since in that potential one of the two atoms goes back to its own site. The relaxation kept any symmetry that the pair has, which may be all that stops its atoms from going back."]}, "run_times": {"this_property": ["The learned potential PET-OMat, relaxations of a supercell with an antisite pair, 2 runs (100 atoms): 58 s (7 defect positions) and 4.0 min (12 defect positions) on 16 vCPUs (AMD EPYC).", "r²SCAN relaxation in a fixed cell, 11 runs (100 atoms, 9 k-points): from 4.9 min (5 steps) to 22 min (23 steps) on 16 vCPUs, summing to 2.4 h.", "r²SCAN single point, 21 runs (100 atoms): from 1.7 min to 4.6 min (both of those: 9 k-points, spin-polarised) on 16 vCPUs, summing to 52 min.", "r²SCAN single point, 2 runs (10 atoms): 3 s (90 k-points) and 4 s (160 k-points) on 4 vCPUs (AMD EPYC).", "Together these used 53 vCPU-hours.", "Its runs, timed or not, include those on the perfect crystal."]}}